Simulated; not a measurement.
{"formula": "NdS2", "space_group": "P2_1/c", "property": "elastic stiffness", "method": {"name": "r²SCAN, from the stresses under strains of about 1% with the atoms relaxed, at 0 K", "program": "our DFT code", "known_error": "In our tests of r²SCAN on semiconductors and insulators without moments, the bulk modulus was typically 6% from the measured one (167 crystals), and the shear modulus 4%, mostly too high (57)."}, "notes": ["The constants are the independent ones, in Voigt's notation, with x along a and y in the plane of a and b.", "The first three moduli are a polycrystal's, as Hill's means of Reuss's and Voigt's bounds, and they give the sound speeds and the Debye temperature. The hydrostatic bulk modulus is a single crystal's, in the limit of zero pressure. The minimum conductivity is Cahill's estimate of what vibrations alone would carry in the same solid fully disordered, at high temperature, and isn't the crystal's.", "An elastically stable crystal can still have unstable vibrations.", "With 4f held in the core, any softening from those electrons' order or their response to a strain is left out. In our tests on 19 such crystals of trivalent lanthanides, eight of them elements, the bulk modulus was typically 4% from the measured one.", "The remaining notes are on the crystal's structure and ground state.", "Nd is calculated as trivalent, with its 4f electrons held in the core, so their moment and levels are left out. Its PAW file is pslibrary's, regenerated with an added f projector that was set by agreement with VASP."], "values": {"bulk_modulus_GPa": 80.2, "shear_modulus_GPa": 43.2, "young_modulus_GPa": 110, "poisson_ratio": 0.27, "elastically_stable": true, "elastic_constants_GPa": {"C11": 159, "C12": 57.9, "C13": 45.7, "C22": 129, "C23": 49.5, "C33": 133, "C44": 56.6, "C55": 36.4, "C66": 37.5, "C15": 0.8, "C25": 4.1, "C35": 8.1, "C46": 2.6}, "density_g_per_cm3": 5.2, "hydrostatic_bulk_modulus_GPa": 79.5, "bulk_modulus_bounds_GPa": [79.5, 80.9], "shear_modulus_bounds_GPa": [42.3, 44.0], "universal_anisotropy_index": 0.21, "bulk_over_shear_modulus": 1.86, "young_moduli_along_x_y_z_GPa": [128, 99.2, 109], "linear_compressibilities_along_x_y_z_per_TPa": [3.29, 4.47, 4.82], "longitudinal_sound_speed_km_per_s": 5.14, "transverse_sound_speed_km_per_s": 2.88, "mean_sound_speed_km_per_s": 3.21, "debye_temperature_K": 340, "minimum_lattice_thermal_conductivity_W_per_m_K": 0.77}, "measured": ["Measured on NdS2 (tetragonal): density 5.34 g/cm³.", "Measured on NdS2 (phase not stated): density 5.32 g/cm³ (pycnometry).", "Measured on NdS2 (phase not stated): density 5.36 g/cm³ (x-ray)."], "structure": {"cell": {"a": 8.13, "b": 4.052, "c": 8.074, "beta": 90.05}, "sites": [["Nd", "4e", 0.2244, 0.2099, 0.3704], ["S", "4e", 0.1328, 0.7383, 0.1255], ["S", "4e", 0.4973, 0.6545, 0.3928]], "relaxed_in": "r²SCAN", "starting_structure": "a calculated one from the Materials Project"}, "ground_state": {"method": "r²SCAN", "program": "our DFT code", "energy_above_hull_meV_per_atom": 0, "magnetic_order_without_4f_moments": "none"}, "notes_on_the_results": {"notes": ["The remaining notes are on the crystal's structure and ground state.", "At its size, the gap in r²SCAN is typically 20 to 40% too narrow, by our tests, and can be under half the real one."]}, "run_times": {"this_property": ["Our DFT code, r²SCAN relaxation in a fixed cell for the elastic constants, 8 runs (12 atoms, 192 k-points): from 18 s (4 steps) to 38 s (6 steps) on 16 vCPUs (AMD EPYC), summing to 3.8 min."]}}